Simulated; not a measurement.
{"formula": "K3Mg2H7", "space_group": "I4/mmm", "property": "spin–orbit splittings at the band edges", "method": {"name": "r²SCAN with spin–orbit coupling", "program": "dft", "known_error": "In our tests on 11 semiconductors with no atom heavier than tellurium, r²SCAN's split-off energies were typically 5% under the measured ones (in Carrier and Wei, arXiv:cond-mat/0403409), while its gaps are usually too narrow, and its spin splittings have had only one test against measurement (Sakano et al., arXiv:1205.3005)."}, "notes": ["The bands, and so the gap, were made self-consistent with spin–orbit coupling, with no atom moved.", "The crystal has an inversion, which with time reversal keeps every level twofold, so no band's spins are split.", "Coordinates of k are in the reciprocal axes of the conventional cell.", "The remaining notes are on the crystal's structure and ground state.", "The gap in r²SCAN is typically 20 to 30% too narrow, by our tests."], "values": {"r²SCAN_gap_without_the_coupling_eV": 4.06, "r²SCAN_gap_with_the_coupling_eV": 4.06, "valence_top_at": "zone-boundary point k = (0, 0, 1)", "conduction_bottom_at": "near k = (0.33, 0.33, 1)", "valence_spin_splitting_meV": 0, "valence_spin_splitting_coefficient_α_eV_Å": 0, "conduction_spin_splitting_meV": 0, "conduction_spin_splitting_coefficient_α_eV_Å": 0}, "structure": {"cell": {"a": 4.003, "c": 21.491}, "sites": [["K", "2a", 0, 0, 0], ["K", "4e", 0, 0, 0.1833], ["Mg", "4e", 0, 0, 0.4068], ["H", "2b", 0, 0, 0.5], ["H", "4e", 0, 0, 0.314], ["H", "8g", 0, 0.5, 0.0927]], "relaxed_in": "r²SCAN", "starting_structure": "a calculated one, made by putting other elements into a structure from the Materials Project or the Crystallography Open Database and relaxing it with the learned potential PET-OMat"}, "ground_state": {"method": "r²SCAN", "program": "dft", "energy_above_hull_meV_per_atom": 0, "magnetic_order": "none"}, "notes_on_the_results": {"notes": ["Without the coupling, neither edge is a threefold level that lies clear of the other bands, so no split-off energy is given."]}, "run_times": {"this_property": ["r²SCAN+SOC single point with band energies (12 atoms, 64 k-points, with a search for the band edges over many further k-points): 7 s on 16 vCPUs (AMD EPYC)."]}}